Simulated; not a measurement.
{"formula": "Cu7Zn2Al2", "space_group": "Imm2", "property": "relaxed structure and formation energy", "method": {"name": "r²SCAN", "program": "dft", "known_error": "On alloys and other crystals with few anions or none in our tests, it missed measured formation enthalpies by 0.05 eV per atom and volumes by 1.5% on average. Its competing phases and elements may have used any of our builds. Put on one zero, their energies agreed within 0.13 meV per atom in nine of ten, but about one magnetic run in fifty ended in another state."}, "notes": ["A learned potential took the relaxation's first steps, and DFT finished it. No distortion of lower symmetry was looked for, except any that an order of spins or orbitals brings, so the crystal may be unstable against one.", "The hull is built from a list of measured and predicted phases of these elements, in the same method. Most of those were relaxed by a learned potential and then loosely by DFT, which in a few left the potential's cell as it was.", "In our tests the cohesive energies of 22 transition metals missed by 0.4 eV per atom on average, and a compound carries its elements' errors in proportion.", "The states at the Fermi level are averaged over about 0.1 eV.", "A label such as Cu1 counts that element's sites, in the structure's order.", "The formation energy is relative to fcc Cu, hcp Zn and fcc Al.", "Our list of phases has no other structure of this formula, so none was compared."], "structure": {"cell": {"a": 4.087, "b": 10.071, "c": 6.822}, "sites": [["Cu", "2a", 0, 0, 0], ["Cu", "4d", 0, 0.1336, 0.3168], ["Cu", "4d", 0, 0.3564, 0.6109], ["Cu", "4d", 0, 0.3764, 0.2588], ["Zn", "2a", 0, 0, 0.6402], ["Zn", "2b", 0, 0.5, 0.918], ["Al", "4d", 0, 0.2381, 0.9405]], "relaxed_in": "r²SCAN", "before_relaxation": {"source": "a calculated one from the Alexandria database", "space_group": "Imm2", "cell": {"a": 4.13, "b": 10.163, "c": 6.949}, "sites": [["Cu", "2a", 0, 0, 0], ["Cu", "4d", 0, 0.1335, 0.3167], ["Cu", "4d", 0, 0.3525, 0.6116], ["Cu", "4d", 0, 0.3761, 0.2606], ["Zn", "2a", 0, 0, 0.6406], ["Zn", "2b", 0, 0.5, 0.9171], ["Al", "4d", 0, 0.2381, 0.9413]]}}, "values": {"formation_energy_eV_per_atom": -0.103, "energy_above_hull_meV_per_atom": 78, "cohesive_energy_eV_per_atom": 3.5, "band_gap_eV": 0.0, "states_at_fermi_level_per_eV_per_atom": 0.26, "unenhanced_sommerfeld_coefficient_mJ_per_K2_per_mol_of_atoms": 0.61, "density_g_per_cm3": 7.45, "volume_Å3_per_atom": 12.76, "magnetic_order": "none", "dimensions_of_bonding": 3, "is_polar": true, "nearest_neighbours_Å": {"Cu–Cu": 2.41, "Cu–Al": 2.43, "Cu–Zn": 2.45}, "neighbours": {"Cu1": "2 Al at 2.43 Å, 1 Zn at 2.45 Å and 10 Cu (2 at 2.55, 4 at 2.62 and 4 at 2.90 Å)", "Cu2": "6 Cu at 2.48 to 3.01 Å, 3 Zn (2 at 2.54 and 1 at 2.58 Å) and 3 Al (2 at 2.56 and 1 at 2.77 Å) [distorted anticuboctahedron]", "Cu3": "7 Cu at 2.41 to 3.01 Å, 3 Al at 2.54 Å and 1 Zn at 2.55 Å", "Cu4": "5 Cu (3 at 2.41 to 2.49 and 2 at 2.90 Å), 3 Zn (2 at 2.53 and 1 at 2.64 Å) and 3 Al (1 at 2.58 and 2 at 2.65 Å)", "Zn1": "7 Cu (1 at 2.45, 4 at 2.53 and 2 at 2.58 Å) and 2 Zn at 2.54 Å", "Zn2": "8 Cu (4 at 2.54, 2 at 2.55 and 2 at 2.64 Å), 2 Zn at 2.54 Å and 2 Al at 2.64 Å [anticuboctahedron]", "Al": "10 Cu at 2.43 to 2.77 Å and 1 Zn at 2.64 Å"}, "shortest_distances_of_other_pairs_Å": {"Al–Al": 3.98}, "lowest_mixture_of_other_formulas": [{"formula": "Cu3Al", "space_group": "Pmmn", "share_of_atoms": 0.606, "formation_energy_eV_per_atom": -0.199, "structure_is_from": "the Materials Project"}, {"formula": "Cu5Zn8", "space_group": "I-43m", "share_of_atoms": 0.295, "formation_energy_eV_per_atom": -0.126, "structure_is_from": "the Materials Project"}, {"formula": "Cu9Al4", "space_group": "P-43m", "share_of_atoms": 0.099, "formation_energy_eV_per_atom": -0.23, "structure_is_from": "the Materials Project"}], "energy_above_that_mixture_meV_per_atom": 78}, "notes_on_the_results": {"notes": ["No lower state came from starting with parallel spins."]}, "run_times": {"relaxation_and_ground_state": ["The learned potential PET-MAD, first guess at the structure, which DFT may not use (11 atoms): 13 s on 4 vCPUs (AMD EPYC).", "r²SCAN single point, 5 runs (11 atoms): from 19 s (288 k-points, spin-polarised, light settings) to 58 s (640 k-points) on 4 vCPUs, summing to 2.5 min.", "r²SCAN relaxation, 2 runs (11 atoms): 12 s (288 k-points, 6 steps) and 15 s (640 k-points, 4 steps) on 16 vCPUs (AMD EPYC).", "r²SCAN single point with band energies (11 atoms, 320 k-points, bands at 268 k-points): 29 s on 16 vCPUs (Intel Xeon).", "Together these used 26 vCPU-minutes."]}}